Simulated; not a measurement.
{"formula": "Ge5Si11", "space_group": "Cm", "property": "spontaneous polarisation and its reversal", "method": {"name": "r²SCAN, with a search for a non-polar structure from which the Berry phase could be followed, at 0 K", "program": "The DFT code, with our own scripts for that search", "known_error": "The error of these figures isn't known, since our tests against measurement counted no such run."}, "notes": ["Of three far references that were found, DFT was given only the one that a learned potential, PET-OMat, chose after relaxing each itself. No value here is the potential's.", "References were sought only in the crystal's primitive cell. An antipolar order that needs a larger cell wasn't tried, and could lie far lower, even below the crystal.", "The search can miss a real ferroelectric, as in our tests it did NaNO₂, which reverses by turning its groups."], "caution": "Some of these results are doubtful; see the notes after them.", "values": {"spontaneous_polarisation_μC_per_cm2": null, "switching_barrier_upper_bound_meV_per_atom": null, "polar_well_depth_upper_bound_meV_per_atom": null, "ideal_switching_field_upper_bound_MV_per_cm": null}, "structure": {"cell": {"a": 27.809, "b": 3.895, "c": 13.492, "beta": 113.83}, "sites": [["Ge", "2a", 0, 0, 0], ["Ge", "2a", 0.028, 0, 0.3565], ["Ge", "2a", 0.1241, 0, 0.4375], ["Ge", "2a", 0.4036, 0, 0.1725], ["Ge", "2a", 0.528, 0, 0.6073], ["Ge", "2a", 0.6534, 0, 0.0443], ["Ge", "2a", 0.7478, 0, 0.6263], ["Ge", "2a", 0.7795, 0, 0.4808], ["Ge", "2a", 0.8702, 0, 0.0582], ["Ge", "2a", 0.9038, 0, 0.9169], ["Si", "2a", 0.0295, 0, 0.8557], ["Si", "2a", 0.1222, 0, 0.9321], ["Si", "2a", 0.1537, 0, 0.7935], ["Si", "2a", 0.1549, 0, 0.2944], ["Si", "2a", 0.2475, 0, 0.3697], ["Si", "2a", 0.2467, 0, 0.8731], ["Si", "2a", 0.279, 0, 0.2312], ["Si", "2a", 0.2797, 0, 0.7366], ["Si", "2a", 0.372, 0, 0.3137], ["Si", "2a", 0.3721, 0, 0.8071], ["Si", "2a", 0.4039, 0, 0.6694], ["Si", "2a", 0.497, 0, 0.7498], ["Si", "2a", 0.4976, 0, 0.2463], ["Si", "2a", 0.5304, 0, 0.1109], ["Si", "2a", 0.623, 0, 0.1881], ["Si", "2a", 0.6228, 0, 0.6863], ["Si", "2a", 0.6539, 0, 0.5482], ["Si", "2a", 0.7482, 0, 0.1236], ["Si", "2a", 0.7762, 0, 0.9805], ["Si", "2a", 0.8741, 0, 0.5619], ["Si", "2a", 0.9033, 0, 0.4206], ["Si", "2a", 0.9959, 0, 0.4966]], "relaxed_in": "r²SCAN", "starting_structure": "a calculated one from the Open Quantum Materials Database"}, "ground_state": {"method": "r²SCAN", "program": "dft", "energy_above_hull_meV_per_atom": 7, "magnetic_order": "none"}, "notes_on_the_results": {"notes": ["This run failed a check, so its figures are only in these notes, as calculated, and aren't given as values. The non-polar structure that was found is so distant that, without a firm path to it, it says little of the polar well.", "No polarisation or barrier is given. The reference is a non-polar structure halfway to the reversed crystal, but it has no gap, or one under 0.15 eV, in r²SCAN (whose gaps are usually too narrow). Each atom is taken straight to a nearby place of its kind in the reversed copy, so routes on which a group turns far, and most on which layers slide, aren't tried.", "Relaxed with its symmetry held, the reference has space group P-1, and came out 396 meV per atom above the crystal.", "With its own axes and origin, it has a = 4.157 Å, b = 11.623 Å, c = 15.463 Å, alpha = 68.35°, beta = 83.21° and gamma = 89.7°, with Ge at 1a (0, 0, 0), Ge at 1h (0.5, 0.5, 0.5), Ge at 2i (0.0201, 0.7486, 0.4676), Ge at 2i (0.1504, 0.3239, 0.1659), Ge at 2i (0.3108, 0.7041, 0.9148), Ge at 2i (0.413, 0.4963, 0.6964), Si at 1d (0.5, 0, 0), Si at 1g (0, 0.5, 0.5), Si at 2i (0.0874, 0.1324, 0.3006), Si at 2i (0.0891, 0.7928, 0.3011), Si at 2i (0.1082, 0.0053, 0.215), Si at 2i (0.1252, 0.4938, 0.2162), Si at 2i (0.1872, 0.6761, 0.0777), Si at 2i (0.3282, 0.2232, 0.9045), Si at 2i (0.3576, 0.9287, 0.8692), Si at 2i (0.3903, 0.2757, 0.7419), Si at 2i (0.4499, 0.9193, 0.6137) and Si at 2i (0.4875, 0.1396, 0.5184).", "The reference lies so high that it says little of how firmly the crystal is polar, and no depth is given for the polar well.", "The search found only far references, which take a large shear, or a shift of over 1.2 Å for some atom or 0.56 Å as a root mean square. A real crystal may well not switch by so long a route.", "The remaining notes are on the crystal's structure and ground state.", "At its size, the gap in r²SCAN is typically 20 to 40% too narrow, by our tests, and can be under half the real one."]}, "run_times": {"this_property": ["The learned potential PET-OMat, screening of polarisation-switching paths (32 atoms, 3 paths): 30 s on 4 vCPUs (Intel Xeon).", "r²SCAN relaxation, 2 runs (32 atoms): 52 s (72 k-points, 6 steps) and 63 s (28 k-points, 21 steps) on 16 vCPUs (AMD EPYC).", "r²SCAN single point (32 atoms, 144 k-points): 38 s on 16 vCPUs (AMD EPYC).", "Together these used 43 vCPU-minutes."]}}